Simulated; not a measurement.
{"formula": "SrBrCl", "space_group": "P2_1/m", "property": "orbital make-up of the electronic states", "method": {"name": "r²SCAN+rVV10, with Löwdin's projections of the states", "program": "our DFT code", "known_error": "In our tests on 61 crystals, our DFT code and VASP agreed within 0.05 eV on a centre and 1 point on a share nine times in ten, but another choice of orbitals often changes a share by 10 to 60% of itself, and typically moves a centre by 0.1 eV, or by 0.3 for an early metal's d and 0.7 for a metal's p."}, "notes": ["Our DFT code projects the states on free atoms' orbitals, made orthogonal by Löwdin's method, and our own script averages over energy, so counts and shares are approximate.", "A shell's centre is the mean energy of the middle 80% of its filled states, over all its element's atoms, and its marks are the means around their 10% and 90% points. Its count includes its share of the bonds, so a formally empty shell has one too.", "Energies are from the valence-band top, and states are counted down to −17 eV. A shell may have gaps between its marks, so its centre is a mean and needn't be a level. Weight in a distant band can pull a mark far out, and the centre too.", "The shares of the highest filled and the lowest empty state are means over any states that are degenerate with them. Those within 0.3 eV can differ, since a flatter band nearby can outweigh that state.", "The empty d shell of Sr is projected on for the shares, and not for the counts.", "The d shell of Sr is wide enough to take in part of the neighbours' states, so its weight in the filled states can be too high.", "These states are calculated without spin–orbit coupling, which would split Br 4p.", "The remaining notes are on the crystal's structure and ground state.", "The gap of a halide in r²SCAN+rVV10 is typically 25 to 35% too narrow, by our tests."], "caution": "Some of these results are doubtful; see the notes after them.", "values": {"filled_shells": {"Br 4p": {"electrons_per_atom": 5.8, "centre_eV": -0.95, "lower_mark_eV": -1.9, "upper_mark_eV": -0.2}, "Cl 3p": {"electrons_per_atom": 5.8, "centre_eV": -1.15, "lower_mark_eV": -1.9, "upper_mark_eV": -0.4}}, "shares_within_0.3_eV_of_the_valence_band_top_percent": {"Br 4p": 73, "Cl 3p": 23, "Sr 4d": 3, "the rest": 1}, "shares_within_0.3_eV_of_the_conduction_band_bottom_percent": {"Sr 4d": 9, "Cl 3p": 1, "Br 4p": 1, "the rest": 89}, "shares_of_the_highest_filled_state_percent": {"Br 4p": 59, "Cl 3p": 39, "Sr 4d": 1, "the rest": 1}, "shares_of_the_lowest_empty_state_percent": {"Sr 4d": 1, "the rest": 99}}, "structure": {"cell": {"a": 5.772, "b": 4.6, "c": 7.536, "beta": 106.85}, "sites": [["Sr", "2e", 0.1682, 0.25, 0.2659], ["Br", "2e", 0.7306, 0.25, 0.4333], ["Cl", "2e", 0.7463, 0.25, 0.9384]], "relaxed_in": "r²SCAN+rVV10", "starting_structure": "a calculated one from the Alexandria database"}, "ground_state": {"method": "r²SCAN+rVV10", "program": "our DFT code", "energy_above_hull_meV_per_atom": 62, "magnetic_order": "none"}, "notes_on_the_results": {"notes": ["The rest of the states lies in shells that aren't named, such as most elements' outer s, or in no orbital, as between the atoms. At the conduction-band bottom it is so large that the named shells are a poor description. Most metals' empty p shells aren't projected on, so their neighbours' counts and shares take in part of that weight.", "The remaining notes are on the crystal's structure and ground state.", "The crystal lies 62 meV per atom above another structure of this formula, one from our own calculations in space group Pnma."]}, "run_times": {"this_property": ["Our DFT code, r²SCAN+rVV10 single point with density of states, 2 runs (6 atoms, 120 k-points, 960-point k-mesh for the density of states): 8 to 26 s each on 16 vCPUs.", "Of these, the runs added for the analysis of the shells (methods run: r²SCAN+rVV10) used 2.1 vCPU-minutes.", "Of these, the runs added for the analysis of the band edges (methods run: r²SCAN+rVV10) used 6.9 vCPU-minutes.", "A calculation may also rest on runs that weren't added for it."]}}